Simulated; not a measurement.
{"formula": "Cu3GeTe4", "space_group": "Pmn2_1", "property": "electric field gradients and quadrupole couplings", "method": {"name": "r²SCAN+rVV10", "program": "dft", "known_error": "In our tests on 74 crystals, 83 quadrupole couplings of various elements lay typically 10% from the measured ones, and within 25% four times in five, though small ones can be far off."}, "notes": ["The gradients are for atoms at rest. Vzz is the tensor's principal value of largest size. A coupling is the size of eQVzz/h, for the isotope's tabulated quadrupole moment Q (Stone, IAEA, INDC(NDS)-0833, 2021). A site's number counts its element's sites in the structure's order.", "Spin–orbit coupling is left out, which can move the gradients at and beside Te. In our tests it moved some heavy elements' by next to nothing, and Bi's in Bi₂Se₃ by over half."], "caution": "Some of these results are doubtful; see the notes after them.", "structure": {"cell": {"a": 8.293, "b": 7.165, "c": 6.928}, "sites": [["Cu", "2a", 0, 0.164, 0], ["Cu", "4b", 0.2498, 0.6686, 0.0012], ["Ge", "2a", 0, 0.8356, 0.4994], ["Te", "2a", 0, 0.1778, 0.3651], ["Te", "2a", 0, 0.8307, 0.8802], ["Te", "4b", 0.2437, 0.3388, 0.8665]], "relaxed_in": "r²SCAN+rVV10", "starting_structure": "a calculated one from the Open Quantum Materials Database"}, "values": {"sites": {"Cu1": {"Vzz_1e21_V_per_m2": 1.04, "asymmetry": 0.72, "Vzz_axis": "at 32° to its shortest bond (to Te)", "isotope": "63Cu", "quadrupole_coupling_size_MHz": 5.51, "highest_NQR_line_MHz": 2.98}, "Cu2": {"Vzz_1e21_V_per_m2": -0.96, "asymmetry": 0.89, "Vzz_axis": "at 70° to its shortest bond (to Te)", "isotope": "63Cu", "quadrupole_coupling_size_MHz": 5.13, "highest_NQR_line_MHz": 2.88}, "Ge": {"Vzz_1e21_V_per_m2": -0.5, "asymmetry": 0.52, "isotope": "73Ge", "quadrupole_coupling_size_MHz": 2.39, "highest_NQR_line_MHz": 0.389}, "Te1": {"Vzz_1e21_V_per_m2": 42.9, "asymmetry": 0.05}, "Te2": {"Vzz_1e21_V_per_m2": 44.1, "asymmetry": 0.07}, "Te3": {"Vzz_1e21_V_per_m2": 42.5, "asymmetry": 0.15}}}, "ground_state": {"method": "r²SCAN+rVV10", "program": "dft", "energy_above_hull_meV_per_atom": 9, "magnetic_order": "none"}, "notes_on_the_results": {"notes": ["At Cu1, a coarser mesh of k-points changes the gradient by 7%.", "At Cu2, a coarser mesh of k-points changes the gradient by 8%.", "By Löwdin's projections, Cu1's d orbitals hold 9.78 electrons, and dxy + dx²−y² − (dxz + dyz)/2 − dz² is +0.02, with z along the axis of Vzz; Cu2's d orbitals hold 9.77 electrons, and dxy + dx²−y² − (dxz + dyz)/2 − dz² is −0.01, with z along the axis of Vzz. These counts move charge from anions to cations, so they compare only between sites with like neighbours, and to about 0.03 electron. A positive imbalance makes Vzz more positive, but uneven p orbitals, which aren't counted, often outweigh it.", "At Ge, Te1, Te2 and Te3, a coarser mesh of k-points may change the gradient by up to a quarter, or by 0.04 × 10²¹ V/m² where it is small.", "Where the asymmetry is near 1, Vzz's sign and axis say little.", "The remaining notes are on the crystal's structure and ground state.", "The crystal lies 9 meV per atom above another structure of this formula, one built by analogy with a form of Cu₃SiTe₄, in space group I-42m."]}, "run_times": {"this_property": ["r²SCAN+rVV10 single point with electric field gradients, 2 runs (16 atoms): 56 s (216 k-points) and 1.9 min (490 k-points) on 16 vCPUs (Intel Xeon).", "r²SCAN+rVV10 single point (16 atoms, 216 k-points): 1.7 min on 16 vCPUs (Intel Xeon).", "Together these used 72 vCPU-minutes."]}}